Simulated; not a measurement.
{"formula": "Ti3Al5", "space_group": "Cmmm", "property": "plasma frequency and Fermi velocity", "method": {"name": "r²SCAN", "program": "The DFT code and BoltzTraP2 26.3.1", "known_error": "In our tests on 28 metals, its plasma frequencies missed the measured ones by 13% in the median and were mostly too high, most of all in the magnets Fe and FeSn, at 1.7 and 2.6 times the measured."}, "notes": ["BoltzTraP2 interpolated the bands from 657 irreducible k-points. The sums over the Fermi surface are at 300 K, without spin–orbit coupling. The plasma frequency is Drude's, unscreened. All electrons are taken to have one mean free path λ, which isn't calculated. Correlations that make electrons heavier are left out.", "These are the figures of the magnetic order that is given, and can change much with that order."], "caution": "The crystal's structure or ground state is in some doubt; see the notes after the results.", "structure": {"cell": {"a": 7.928, "b": 8.216, "c": 3.9}, "sites": [["Ti", "2a", 0, 0, 0], ["Ti", "4h", 0.2574, 0, 0.5], ["Al", "2b", 0.5, 0, 0], ["Al", "4e", 0.25, 0.25, 0], ["Al", "4j", 0, 0.2427, 0.5]], "relaxed_in": "r²SCAN", "starting_structure": "a calculated one from the Alexandria database"}, "values": {"plasma_frequency_eV": 3.81, "rms_fermi_velocity_1e5_m_per_s": 4.04, "resistivity_times_mean_free_path_1e-16_ohm_m2": 15.1, "lowest_plasma_frequency_eV": 3.73, "highest_plasma_frequency_eV": 3.94, "resistivity_times_mean_free_path_along_best_axis_1e-16_ohm_m2": 14.3, "resistivity_times_mean_free_path_along_worst_axis_1e-16_ohm_m2": 15.9, "spin_polarisation_of_current_percent": -2}, "ground_state": {"method": "r²SCAN", "program": "dft", "energy_above_hull_meV_per_atom": 38, "magnetic_order": "ferromagnetic"}, "notes_on_the_results": {"notes": ["The plasma frequency is 3.94 eV along a, 3.76 along b and 3.73 along c, with a root mean square of 3.81.", "The resistivity times λ is 14.3 × 10⁻¹⁶ Ω m² along b, 15.2 along a and 15.9 along c, with a harmonic mean of 15.1.", "The mean plasma frequency is 2.66 eV for the majority spin and 2.73 eV for the minority spin, which add in squares. In these sums the two spins have 0.19 and 0.35 states per eV and atom, with root-mean-square velocities of 4.70 and 3.61 × 10⁵ m/s. With one relaxation time, the current's spin polarisation is 2%, in favour of the minority spin.", "The remaining notes are on the crystal's structure and ground state.", "Another structure of this formula, one from Alexandria in space group I4/mmm, lies 30 meV per atom below the crystal.", "DFT often gives a metal weak moments that the real one lacks, so this one's may not be real."]}, "run_times": {"this_property": ["r²SCAN single point with band energies, 5 runs (8 atoms, 672 k-points, spin-polarised): from 7 s (bands at 320 k-points) to 22 s (bands at 657 k-points) on 16 vCPUs, summing to 75 s.", "BoltzTraP2, band interpolation and Boltzmann transport, 3 runs (8 atoms, 12 bands): from 6 s (105 irreducible k-points) to 11 s (657 irreducible k-points) on 4 vCPUs (AMD EPYC), summing to 24 s.", "Together these used 22 vCPU-minutes."]}}